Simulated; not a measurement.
{"formula": "ZnAlVO4", "space_group": "Imma", "property": "band gap and magnetic moments under pressure", "method": {"name": "r²SCAN+U (U = 1 eV on V), from cells of slightly less and more volume with the shape and atoms relaxed, at 0 K", "program": "dft", "known_error": "In our tests of r²SCAN on nine mostly stiff crystals without moments, the gap's dE/d ln V was on average 1.0 eV from the measured one and its dE/dP 7 meV per GPa, though a soft crystal's error per GPa can be many times that, and those tests say nothing of a magnet's slopes."}, "notes": ["The remaining notes are on the crystal's structure and ground state.", "In our tests on oxides, the gap in r²SCAN with a U missed measured ones by 0.5 eV on average, and was about as often too wide as too narrow.", "r²SCAN+U can choose the wrong magnetic order, or give one to a crystal that really has none."], "caution": "Some of these results are doubtful; see the notes after them.", "values": {"gap_slope_with_pressure_meV_per_GPa": -0.9, "gap_slope_with_log_volume_eV": 0.18, "least_direct_gap_slope_with_log_volume_eV": 0.37, "log_moment_slope_with_log_volume": 0.14, "hydrostatic_bulk_modulus_GPa": 198}, "structure": {"cell": {"a": 5.744, "b": 5.838, "c": 8.394}, "sites": [["Zn", "4e", 0, 0.25, 0.6273], ["Al", "4c", 0.25, 0.25, 0.25], ["V", "4a", 0, 0, 0], ["O", "8h", 0, 0.0316, 0.2436], ["O", "8i", 0.2341, 0.25, 0.0213]], "relaxed_in": "r²SCAN+U (U = 1 eV on V)", "starting_structure": "a calculated one from the Alexandria database"}, "ground_state": {"method": "r²SCAN+U", "program": "dft", "energy_above_hull_meV_per_atom": 20, "band_gap_eV": 1.23, "magnetic_order": "antiferromagnetic"}, "notes_on_the_results": {"notes": ["With 2% less and more volume (steps of 0.02 in ln V), and the shape and atoms relaxed, in the same magnetic order, the pressure changes by +4.13 and −3.80 GPa, which is a bulk modulus of 198 GPa. Each 1% of volume changes a by 0.36%, b by 0.33% and c by 0.31%.", "The r²SCAN+U gap changes by −6 meV when squeezed and by +2 meV when stretched, so dE/d ln V is 0.18 eV and dE/dP is −0.9 meV per GPa. The two sides differ, so that slope is rough.", "The least direct gap changes by −8 meV when squeezed and by +6 meV when stretched, so its dE/d ln V is 0.37 eV and its dE/dP is −1.9 meV per GPa.", "The integral of the spin density's size, which is 0.30 μB per atom, changes by −0.27% when squeezed and by +0.29% when stretched, so d ln m/d ln V is 0.14.", "A slope of under 1 eV in the volume is within the method's error, so even its sign is unsure."]}, "run_times": {"this_property": ["r²SCAN+U relaxation in a fixed cell, 7 runs (28 atoms, 150 k-points, spin-polarised): from 31 s (1 step) to 92 s (4 steps) on 16 vCPUs (AMD EPYC), summing to 5.8 min.", "r²SCAN+U single point with band energies, 3 runs (28 atoms, 150 k-points, bands at 59 k-points, spin-polarised): 25 to 31 s each on 16 vCPUs (AMD EPYC), summing to 87 s.", "Together these used 1.9 vCPU-hours."]}}